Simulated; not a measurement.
{"formula": "Cs2Pa3NpO12", "space_group": "R-3m", "property": "electric field gradients and quadrupole couplings", "method": {"name": "r²SCAN", "program": "dft", "known_error": "In our tests on 74 crystals, 83 quadrupole couplings of various elements lay typically 10% from the measured ones, and within 25% four times in five, though small ones can be far off."}, "notes": ["The gradients are for atoms at rest. Vzz is the tensor's principal value of largest size. A coupling is the size of eQVzz/h, for the isotope's tabulated quadrupole moment Q (Stone, IAEA, INDC(NDS)-0833, 2021). A site's number counts its element's sites in the structure's order. The gradients are calculated with harder PAW data than usual, which can change the gradients at elements other than Np by about a tenth.", "Spin–orbit coupling is left out, which can move the gradients at and beside Pa and Np. In our tests it moved some heavy elements' by next to nothing, and Bi's in Bi₂Se₃ by over half.", "The remaining notes are on the crystal's structure and ground state.", "Few compounds of Pa have been made, so a missing competing phase is likelier than usual.", "The ground state's two gaps alone don't show whether spin–orbit coupling has inverted the bands.", "Where empty 5f levels set the gap, that in r²SCAN can be far narrower than a hybrid functional's, and we haven't tested it against measurement.", "With spin–orbit coupling a gap in r²SCAN is usually too narrow, unless the bands are inverted, so it needn't be nearer the real one than the gap without."], "caution": "Some of these results are doubtful; see the notes after them.", "structure": {"cell": {"a": 7.985, "c": 19.739}, "sites": [["Cs", "6c", 0, 0, 0.3821], ["Pa", "9d", 0.5, 0, 0.5], ["Np", "3a", 0, 0, 0], ["O", "18h", 0.1193, 0.8807, 0.9419], ["O", "18h", 0.1276, 0.8724, 0.1904]], "relaxed_in": "r²SCAN", "starting_structure": "a calculated one from the Alexandria database"}, "values": {"sites": {"Cs": {"Vzz_1e21_V_per_m2": 0.88, "asymmetry": 0.0, "isotope": "133Cs", "quadrupole_coupling_size_MHz": 0.073, "highest_NQR_line_MHz": 0.016}, "Pa": {"Vzz_1e21_V_per_m2": 18.8, "asymmetry": 0.44}, "Np": {"Vzz_1e21_V_per_m2": 9.62, "asymmetry": 0.0, "Vzz_axis": "along c"}, "O1": {"Vzz_1e21_V_per_m2": 3.38, "asymmetry": 0.23, "isotope": "17O", "quadrupole_coupling_size_MHz": 2.09, "highest_NQR_line_MHz": 0.622}, "O2": {"Vzz_1e21_V_per_m2": 0.86, "asymmetry": 0.96, "isotope": "17O", "quadrupole_coupling_size_MHz": 0.533, "highest_NQR_line_MHz": 0.142}}}, "ground_state": {"method": "r²SCAN", "program": "dft", "energy_above_hull_meV_per_atom": 27, "magnetic_order": "none"}, "notes_on_the_results": {"notes": ["Where the asymmetry is near 1, Vzz's sign and axis say little."]}, "run_times": {"this_property": ["r²SCAN single point with electric field gradients (18 atoms, 5×5×5 k-mesh, 800 eV cutoff): 29 s on 16 vCPUs (AMD EPYC)."]}}